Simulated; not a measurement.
{"formula": "La6Mg2N", "space_group": "Fm-3m", "property": "relaxed structure and formation energy", "method": {"name": "r²SCAN", "program": "dft", "known_error": "On alloys and other crystals with few anions or none in our tests, it missed measured formation enthalpies by 0.05 eV per atom and volumes by 1.5% on average. Its competing phases and elements may have used any of our builds. Put on one zero, their energies agreed within 0.13 meV per atom in nine of ten, but about one magnetic run in fifty ended in another state."}, "notes": ["A learned potential took the relaxation's first steps, and DFT finished it. No distortion of lower symmetry was looked for, except any that an order of spins or orbitals brings, so the crystal may be unstable against one.", "The hull is built from a list of measured and predicted phases of these elements, in the same method. Most of those were relaxed by a learned potential and then loosely by DFT, which in a few left the potential's cell as it was.", "The states at the Fermi level are averaged over about 0.1 eV.", "The formation energy is relative to double hcp La, hcp Mg and N₂ molecules.", "Our list of phases has no other structure of this formula, so none was compared.", "r²SCAN can give a metal moments that are too large, or that the real one lacks, and can choose the wrong order."], "caution": "Some of these results are doubtful; see the notes after them.", "values": {"formation_energy_eV_per_atom": -0.383, "energy_above_hull_meV_per_atom": 46, "cohesive_energy_eV_per_atom": 3.92, "band_gap_eV": 0.0, "states_at_fermi_level_per_eV_per_atom": 0.87, "unenhanced_sommerfeld_coefficient_mJ_per_K2_per_mol_of_atoms": 2.06, "density_g_per_cm3": 5.23, "volume_Å3_per_atom": 31.6, "magnetic_order": "ferromagnetic", "kind_of_order_is_decided_in_this_method": false, "net_moment_μB_per_formula_unit": 1.62, "dimensions_of_bonding": 3, "is_polar": false, "nearest_neighbours_Å": {"La–N": 2.49, "La–Mg": 3.69}, "neighbours": {"La": "1 N at 2.49 Å, 8 La (4 at 3.52 and 4 at 3.86 Å) and 4 Mg at 3.69 Å", "Mg": "12 La at 3.69 Å [cuboctahedron]", "N": "6 La at 2.49 Å [NLa₆ octahedron]"}, "lowest_mixture_of_other_formulas": [{"formula": "La3MgN", "space_group": "Pm-3m", "share_of_atoms": 0.556, "formation_energy_eV_per_atom": -0.711, "structure_is_from": "Alexandria"}, {"formula": "La4Mg", "space_group": "I4/mmm", "share_of_atoms": 0.37, "formation_energy_eV_per_atom": -0.065, "structure_is_from": "the Materials Project"}, {"formula": "LaMg", "space_group": "Pm-3m", "share_of_atoms": 0.074, "formation_energy_eV_per_atom": -0.125, "structure_is_from": "the Materials Project"}], "energy_above_that_mixture_meV_per_atom": 46}, "structure": {"cell": {"a": 10.439}, "sites": [["La", "24e", 0.2385, 0, 0], ["Mg", "8c", 0.25, 0.25, 0.25], ["N", "4a", 0, 0, 0]], "relaxed_in": "r²SCAN", "before_relaxation": {"source": "a calculated one from the Alexandria database", "space_group": "Fm-3m", "cell": {"a": 10.41}, "sites": [["La", "24e", 0.2391, 0, 0], ["Mg", "8c", 0.25, 0.25, 0.25], ["N", "4a", 0, 0, 0]]}}, "notes_on_the_results": {"notes": ["The magnetic order is undecided, since a rougher run with opposed spins, which are slight within the atomic spheres, ended near or below parallel spins and wasn't followed up."]}, "run_times": {"relaxation_and_ground_state": ["The learned potential PET-MAD, first guess at the structure, which DFT may not use (9 atoms): 15 s on 4 vCPUs (AMD EPYC).", "r²SCAN single point, 7 runs (9 atoms): from 8 s (6×6×6 k-mesh, light settings) to 99 s (6×6×6 k-mesh, spin-polarised, light settings) on 4 vCPUs (AMD EPYC), summing to 3.8 min.", "r²SCAN single point, 3 runs (18 atoms, 108 k-points, spin-polarised, light settings): 14 to 16 s each on 16 vCPUs (AMD EPYC), summing to 45 s.", "r²SCAN relaxation (9 atoms, 5×5×5 k-mesh, spin-polarised, 6 steps): 16 s on 16 vCPUs (AMD EPYC).", "r²SCAN relaxation (9 atoms, 5×5×5 k-mesh, 4 steps): 12 s on 4 vCPUs (AMD EPYC).", "r²SCAN single point with band energies (9 atoms, 7×7×7 k-mesh, bands at 47 k-points, spin-polarised): 24 s on 16 vCPUs (AMD EPYC).", "Together these used 39 vCPU-minutes."]}}